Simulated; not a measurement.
{"formula": "MnSO3·3H2O", "space_group": "P2_12_12_1", "property": "altermagnetism and spin splitting", "method": {"name": "r²SCAN+U+rVV10 (U = 1.7 eV on Mn)", "program": "dft", "known_error": "Its classing of a given order agreed with a second analysis for all 137 antiferromagnets in our tests, so it is as sure as the calculated order and structure."}, "notes": ["These values belong to the calculated collinear order, which may well not be the real one, and another order would have others.", "In the calculated order, spins are opposed in half of the Mn–Mn pairs at 5.32 Å and in half at 5.48 Å. The real crystal's pattern can be another.", "The remaining notes are on the crystal's structure and ground state.", "In our tests on oxides of divalent Mn or Ni, the gap in r²SCAN with a U was mostly too narrow, by up to 1.8 eV.", "r²SCAN+U+rVV10 can choose the wrong magnetic order, or give one to a crystal that really has none."], "caution": "Some of these results are doubtful; see the notes after them.", "structure": {"cell": {"a": 5.587, "b": 9.466, "c": 9.603}, "sites": [["Mn", "4a", 0.2441, 0.1861, 0.2729], ["H", "4a", -0.0001, 0.7441, 0.5386], ["H", "4a", 0.0111, 0.6031, 0.6259], ["H", "4a", 0.0245, 0.4032, 0.1339], ["H", "4a", 0.1707, 0.972, 0.0659], ["H", "4a", 0.0628, 0.0382, 0.6167], ["H", "4a", 0.1803, 0.7914, 0.3476], ["S", "4a", 0.2393, 0.3421, 0.5615], ["O", "4a", -0.0107, 0.7069, 0.6348], ["O", "4a", 0.0073, 0.7996, 0.3666], ["O", "4a", 0.0106, 0.427, 0.599], ["O", "4a", 0.0566, 0.5778, 0.1342], ["O", "4a", 0.2152, 0.9895, 0.6325], ["O", "4a", 0.2242, 0.6286, 0.9057]], "relaxed_in": "r²SCAN+U+rVV10 (U = 1.7 eV on Mn)", "starting_structure": "a measured one from the Crystallography Open Database"}, "values": {"is_altermagnet": false, "largest_spin_moment_within_a_sphere_μB": 4.27, "best_other_order_less_best_altermagnet_meV_per_magnetic_atom": -0.2}, "ground_state": {"method": "r²SCAN+U+rVV10", "program": "dft", "energy_above_hull_meV_per_atom": 30, "magnetic_order": "antiferromagnetic"}, "notes_on_the_results": {"notes": ["It isn't an altermagnet, since a translation takes one spin's atoms to the other's, which makes the two spins' bands the same at every k-point. Of the orders that were searched, the best altermagnet lies within 0.5 meV per Mn of it, which is too close to rank. That compares the best order of each sort on the structure and k-points of the search's rougher runs, and so leaves out what each gains by relaxing."]}}